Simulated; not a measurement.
{"formula": "AgTi2(PO4)3", "space_group": "R-3c", "property": "electric field gradients and quadrupole couplings", "method": {"name": "r²SCAN", "program": "dft", "known_error": "In our tests on 74 crystals, 83 quadrupole couplings of various elements lay typically 10% from the measured ones, and within 25% four times in five, though small ones can be far off."}, "notes": ["The gradients are for atoms at rest. Vzz is the tensor's principal value of largest size. A coupling is the size of eQVzz/h, for the isotope's tabulated quadrupole moment Q (Stone, IAEA, INDC(NDS)-0833, 2021). A site's number counts its element's sites in the structure's order.", "The remaining notes are on the crystal's structure and ground state.", "r²SCAN puts Cu's and Ag's filled d levels too high, so such a compound's gap is typically 0.8 to 1.5 eV too narrow, and can close."], "values": {"sites": {"Ag": {"Vzz_1e21_V_per_m2": -5.16, "asymmetry": 0.0}, "Ti": {"Vzz_1e21_V_per_m2": 0.178, "asymmetry": 0.0, "Vzz_axis": "along c", "isotope": "49Ti", "quadrupole_coupling_size_MHz": 1.07, "highest_NQR_line_MHz": 0.228}, "P": {"Vzz_1e21_V_per_m2": 0.75, "asymmetry": 0.23}, "O1": {"Vzz_1e21_V_per_m2": 9.57, "asymmetry": 0.07, "isotope": "17O", "quadrupole_coupling_size_MHz": 5.93, "highest_NQR_line_MHz": 1.78}, "O2": {"Vzz_1e21_V_per_m2": 9.33, "asymmetry": 0.35, "isotope": "17O", "quadrupole_coupling_size_MHz": 5.78, "highest_NQR_line_MHz": 1.69}}}, "structure": {"cell": {"a": 8.536, "c": 22.074}, "sites": [["Ag", "6b", 0, 0, 0], ["Ti", "12c", 0, 0, 0.1455], ["P", "18e", 0.2859, 0, 0.25], ["O", "36f", 0.0269, 0.1981, 0.1935], ["O", "36f", 0.0285, 0.1935, 0.9098]], "relaxed_in": "r²SCAN", "starting_structure": "a calculated one from the Materials Cloud three-dimensional crystals database, as copied in the data set Massive Atomic Diversity"}, "ground_state": {"method": "r²SCAN", "program": "dft", "energy_above_hull_meV_per_atom": 0, "magnetic_order": "none"}, "run_times": {"this_property": ["r²SCAN single point with electric field gradients (36 atoms, 108 k-points): 13 s on 16 vCPUs (AMD EPYC)."]}}